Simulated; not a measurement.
{"formula": "Co2Pd5Pt5", "space_group": "C2/m", "property": "magnetic ground state among collinear orders", "method": {"name": "r²SCAN", "program": "dft", "known_error": "On metals of V to Ni other than oxides and halides in our tests, it told rightly whether a magnet has a net moment or is an antiferromagnet in 82 of 96, made strong magnets' net moments 14% too large on average, and gave moments to 13 of 22 that have no magnetic order. Its competing phases and elements may have used any of our builds. Put on one zero, their energies agreed within 0.13 meV per atom in nine of ten, but about one magnetic run in fifty ended in another state."}, "notes": ["The moments are spins alone, and a site's is that within a sphere whose radius is about 0.4 of its atom's shortest bond.", "A label such as Pd1 counts that element's sites, in the structure's order.", "The values with spin–orbit coupling rest on a further run, with no atom moved and the spins started along c. All the others leave it out.", "Moments that are too large can reverse the polarisation's sign, as they do in iron.", "r²SCAN puts the magnetic metals Cr, Fe and Co too low in energy beside many of their compounds, so one that has been made can seem unstable, most of all where that element is among its competing phases.", "In our tests r²SCAN made most magnetic metals' net moments too large, a few by over half. A weak moment can be several times too large, and even a large one may not be real."], "caution": "Some of these results are doubtful; see the notes after them.", "values": {"magnetic_order": "ferromagnetic", "kind_of_order_is_decided_in_this_method": true, "net_moment_μB_per_formula_unit": 7.54, "magnetisation_T": 0.5, "site_moments_μB": {"Co": 2.32, "Pd1": 0.31, "Pd2": 0.33, "Pd3": 0.26, "Pt1": 0.38, "Pt2": 0.34, "Pt3": 0.33}, "spin_polarisation_at_fermi_level_percent": -32, "with_spin_orbit": {"sizes_of_spin_moments_μB": {"Co": 2.3, "Pd": 0.26, "Pt": 0.31}, "net_spin_moment_μB_per_formula_unit": 7.12}, "without_it_on_the_same_k_points": {"sizes_of_spin_moments_μB": {"Co": 2.32, "Pd": 0.3, "Pt": 0.34}, "net_spin_moment_μB_per_formula_unit": 7.54}, "list_of_orders": [{"order": "parallel spins", "energy_meV_per_magnetic_atom": 0}, {"order": "spins opposed in none of the Co–Co pairs at 3.87 Å, all at 3.94 Å, none at 4.73 Å and none at 5.45 Å", "energy_meV_per_magnetic_atom": 43}, {"order": "spins opposed in none of the Co–Co pairs at 3.87 Å, none at 3.94 Å, none at 4.73 Å and all at 5.45 Å", "energy_meV_per_magnetic_atom": 44}, {"order": "spins opposed in none of the Co–Co pairs at 3.87 Å, all at 3.94 Å, none at 4.73 Å and all at 5.45 Å", "energy_meV_per_magnetic_atom": 46}, {"order": "spins opposed in all of the Co–Co pairs at 3.87 Å, none at 3.94 Å, half at 4.73 Å and none at 5.45 Å", "energy_meV_per_magnetic_atom": 73}]}, "structure": {"cell": {"a": 11.616, "b": 3.871, "c": 8.692, "beta": 116.31}, "sites": [["Co", "4i", 0.0839, 0, 0.753], ["Pd", "2a", 0, 0, 0], ["Pd", "4i", 0.1639, 0, 0.4999], ["Pd", "4i", 0.2551, 0, 0.2521], ["Pt", "2d", 0, 0.5, 0.5], ["Pt", "4i", 0.3322, 0, 0.9994], ["Pt", "4i", 0.4215, 0, 0.7495]], "relaxed_in": "r²SCAN", "starting_structure": "a calculated one from the Alexandria database"}, "ground_state": {"method": "r²SCAN", "program": "dft", "energy_above_hull_meV_per_atom": 27}, "notes_on_the_results": {"notes": ["By their coarse meshes of k-points, the list's energies can be several meV off.", "The polarisation is averaged over about 0.1 eV, and is negative since it favours the minority spin.", "This is the lowest state found from 14 collinear starts. The list's distances and energies, per Co, are from rougher runs with fewer k-points, on the structure relaxed from parallel spins. With the two compared states relaxed and with the full k-points, the best other state lies 38 meV per Co higher. The list leaves out further states, from +47 up."]}}